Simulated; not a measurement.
{"step": "Rh(C2H5)F5* → Rh(C2H4)F5* + H*", "face": "Rh(111)", "about": "Part of a network of reactions for the thermal atomic layer deposition of Rh on itself. The slab was cut from the crystal at rev-vdW-DF2's lattice (a = 3.811 Å), and is 6.6 Å thick, with its lowest 50% of atoms held. In rev-vdW-DF2's tests of this slab with Cl, CO and an adatom, a finer k-mesh than the energies' moved an energy of adsorption by up to 0.01 eV (0.6%), a wider cell (where the site was the same) by 0.04 eV (2.1%), and more held layers by 0.06 eV (3.0%), where the percentages are of those energies' mean size. The clean slab has no moment in rev-vdW-DF2, but r²SCAN+rVV10 has a magnetic state that is 3 meV an atom lower, which isn't used.", "method": "Plane-wave PAW DFT in our DFT code. rev-vdW-DF2 made the structures and vibrations, from starts that learned potentials proposed, and r²SCAN+rVV10, optB88-vdW and RPBE are single points on those structures. optB88-vdW is close kin to rev-vdW-DF2, so their agreement shows little, and RPBE has no dispersion, so it binds large fragments too weakly. A star marks what is adsorbed. Each fragment is alone in its cell on a clean face, where a film that grows is crowded and rough. Energies are electronic, with no zero-point energy unless they say so. The slab is Rh64, with its lowest 32 atoms held, in a cell of 1.01 nm² by 25 Å, with a dipole correction. Its k-mesh is 2×2 shifted for structures and 3×3 shifted for energies, which are extrapolated from a Gaussian smearing of 0.2 eV. Each energy had a search for lower electronic states. rev-vdW-DF2's also tested for a magnet, and the other methods have spin only where it found one. Wavenumbers are with the slab held still, so by the reduced mass the stretch of a bond to one of its atoms is too low, by up to about half where that atom is much the lighter. Reactants and products are each at their lowest found, and apart, from runs that aren't among those timed here. Atoms count as bonded within 1.22 times the sum of their covalent radii plus 0.1 Å, and hollows of different stacking aren't told apart.", "search": "The learned potential PET-MAD began 18 scans and 40 guesses with the bonds half made, and refined the lowest, which it also tried at 24 other places. Another learned potential climbed from 32 copies of the lowest tops. DFT tried 3 of the lowest paths, and a lower one may exist. Moves between sites and conformers are taken to be faster than the step. One calculator jumped between all these structures, which is the likely cause of any warning on its trajectory's energy.", "known_errors": ["Against 15 barriers of small molecules on Ru, Rh, Ir and NiAl, derived from measurements (three are those of functionals that match molecular beams, one of them RPBE), the mean absolute error was 0.41 eV (46% of the mean size) in rev-vdW-DF2, 0.50 (55%) in r²SCAN+rVV10, 0.35 (39%) in optB88-vdW and 0.16 (18%) in RPBE. On average rev-vdW-DF2 put the 7 from the gas 0.56 eV (77%) too low, the 5 splittings on the surface 0.29 eV (31%) too low and the 3 recombinations 0.28 eV (22%) too high. In rev-vdW-DF2, 29 differences between them of over 0.2 eV (0.87 on average) were 58% off, and 86% had the right sign. So rev-vdW-DF2 missed our pass mark (0.2 eV and 25%, with differences under 50% off and 85% right in sign). RPBE met it. Trends between faces are barely tested. No measured case had a halogen, a precursor or a large ligand, or was on Mo or a silicide.", "In all 26 whole reactions that were checked against tabulated enthalpies (of metal halides, carbonyls and RuO₄), all four methods put the way from the gaseous precursor to the film too far uphill, by a mean 1.6 to 1.9 eV a molecule (47% to 57% of the mean size). Their spread doesn't show this error, and how it's shared among the steps is unknown.", "A random 162 steps were searched again on PET-MAD alone, about three times as hard and from another seed. In rev-vdW-DF2 its top was over 0.1 eV lower (about 14% of a typical barrier) in 24, and that much higher in 11. Only 10 of the lower ones were converged saddles that lead to the products, and those were at most 0.5 eV lower.", "As a test of the program alone, VASP made r²SCAN+rVV10 single points on the same structures for 1099 steps of smaller fragments without spin. Its barriers differed from our DFT code's by a mean 0.004 eV (0.6% of their mean size), and by at most 0.03."], "outcome": "The top is a saddle that was converged on DFT's forces, with a negative curvature along its mode. DFT relaxations from its two sides gave the structures before and after it. Those could stop at 0.05 eV/Å, so either may be a shelf and no true minimum.", "top_above_the_reactants_eV": {"rev-vdW-DF2": 0.91, "r²SCAN+rVV10": 0.86, "optB88-vdW": 1.01, "RPBE": 1.27, "range": "0.41 eV, 40% of their mean size (0.15 eV without RPBE)"}, "reaction_energy_eV": {"rev-vdW-DF2": -0.32, "optB88-vdW": -0.25, "RPBE": -0.18, "signs": "agree"}, "rates": {"about": "By transition-state theory, at kT/h over the highest in free energy of the top and the two sides, with no tunnelling, diffusion or count of equivalent paths. Where two fragments meet, a constant is per site, and is to be multiplied by both coverages. The adsorbate's atoms vibrate harmonically on a rigid slab, with imaginary modes and those under 50 cm⁻¹ raised to that, which understates the entropy of what is loosely bound.", "°C": [200, 300, 400], "forward": {"rev-vdW-DF2_zero_point_change_to_the_top_eV": -0.17, "rev-vdW-DF2_prefactor_over_the_top_at_300_°C_per_s": "1.6e+12", "log10_rate_constant_per_s": {"rev-vdW-DF2": [4.2, 5.7, 6.7], "r²SCAN+rVV10": [4.8, 6.1, 7.1], "optB88-vdW": [3.2, 4.8, 6.0], "RPBE": [0.4, 2.5, 4.0], "range": [4.4, 3.6, 3.1], "range_without_RPBE": [1.6, 1.3, 1.1]}}, "backward": {"rev-vdW-DF2_zero_point_change_to_the_top_eV": -0.08, "rev-vdW-DF2_prefactor_over_the_top_at_300_°C_per_s": "1.0e+13", "log10_rate_constant_per_s": {"rev-vdW-DF2": [0.6, 2.9, 4.4], "r²SCAN+rVV10": [-0.9, 1.6, 3.3], "optB88-vdW": [0.3, 2.6, 4.2], "RPBE": [-1.7, 0.9, 2.7], "range": [2.3, 2.0, 1.7], "range_without_RPBE": [1.5, 1.3, 1.1]}}}, "in_rev-vdW-DF2": {"apart": {"Rh(C2H5)F5*": "F to 1 Rh (×3)", "Rh(C2H4)F5*": "F to 1 Rh (×3)", "H*": "H to 3 Rh"}, "along_the_path": {"before": {"eV_against_the_top_on_the_structures_mesh": -0.89, "parting_C5–H6_Å": 1.11, "bonded": "F to 1 Rh (×3)"}, "top": {"eV_against_the_top_on_the_structures_mesh": 0.0, "parting_C5–H6_Å": 1.65, "bonded": "C to 1 Rh; H to 1 Rh; F to 1 Rh (×3)"}, "after": {"eV_against_the_top_on_the_structures_mesh": -0.42, "parting_C5–H6_Å": 2.58, "bonded": "C to 1 Rh; H to 3 Rh; F to 1 Rh (×3)"}}, "at_the_top": {"bonds_to_the_slab_Å": {"C5–Rh(s)": [2.27], "H6–Rh(s)": [1.62], "F9–Rh(s)": [2.05], "F10–Rh(s)": [1.99], "F12–Rh(s)": [2.05]}, "own_bonds_Å": {"Rh1–C2": 2.02, "C2–C5": 1.51, "Rh1–F9": 2.01, "Rh1–F11": 1.88, "Rh1–F12": 2.02, "Rh1–F13": 1.87}, "bader_charge_e": -1.24, "bader_charges_e": {"Rh1": 1.49, "C2": -0.03, "C5": -0.12, "F9": -0.6, "F10": -0.61, "F12": -0.6, "F13": -0.51}, "work_function_eV": {"clean": 5.43, "with_it": 6.72}, "d_band_centre_of_the_bonded_atoms_when_clean_eV": -1.77, "moment_of_the_cell_μB": 0.82, "largest_move_of_a_slab_atom_Å": 0.2, "wavenumbers_cm-1": "876i 40 42 61 75 116 120 129 159 162 201 217 222 240 285 296 305 326 385 394 447 463 524 597 611 711 767 957 983 1026 1089 1189 1352 1379 1819 2914 2931 2969 3015", "structure_Å": "Rh1 0.00 0.00 3.33; C2 1.61 -1.20 3.55; H3 1.18 -2.20 3.71; H4 2.07 -0.82 4.48; C5 2.64 -1.13 2.44; H6 1.90 -2.21 1.43; H7 3.46 -1.84 2.66; H8 3.05 -0.12 2.33; F9 -0.61 -1.40 2.03; F10 -1.74 1.13 2.05; F11 -0.96 -1.02 4.58; F12 1.04 1.17 2.06; F13 0.55 1.24 4.62; Rh(s) 2.35 -1.26 0.20; Rh(s) -0.40 -1.26 0.00; Rh(s) -1.75 1.12 0.06; Rh(s) 0.99 1.12 0.01"}}, "notes": ["Past the top further bonds part, to give Rh(C2H4)F4* + F* + H*, so the path doesn't end at the equation's products, and any backward rate follows only from detailed balance."], "doubts": ["Some of these results are doubtful; see the notes after them."], "notes_on_the_results": {"doubts": ["Rh(C2H5)F5* has a moment, but r²SCAN+rVV10 would make the whole slab a magnet. So that method ran without spin, and its energy includes rev-vdW-DF2's change with spin, of -0.11 eV.", "The top has a moment, but r²SCAN+rVV10 would make the whole slab a magnet. So that method ran without spin, and its energy includes rev-vdW-DF2's change with spin, of -0.06 eV."]}, "run_times": ["a search for a fragment's poses with the learned potential PET-MAD (77 atoms): 1,093 s on 16 vCPUs (Intel Xeon).", "a search for a step's saddles with the learned potential PET-MAD (77 atoms): 2,209 s on 16 vCPUs (AMD EPYC).", "rev-vdW-DF2 search for a saddle and its ends in our DFT code, with the learned potential PET-MAD choosing the steps (77 atoms): 2,168 s on 16 vCPUs (Intel Xeon).", "rev-vdW-DF2 relaxation of a slab in our DFT code (64 atoms): 27 s on 16 vCPUs (AMD EPYC).", "rev-vdW-DF2 single point on a slab in our DFT code, with a search for lower electronic states, 4 runs (64 to 77 atoms): 18 to 343 s each on 16 vCPUs (AMD EPYC).", "r²SCAN+rVV10 single point on a slab in our DFT code, with a search for lower electronic states, 2 runs (64 to 77 atoms): 101 to 245 s each on 16 vCPUs (AMD EPYC, Intel Xeon).", "optB88-vdW single point on a slab in our DFT code, with a search for lower electronic states, 2 runs (64 to 77 atoms): 40 to 456 s each on 16 vCPUs (AMD EPYC, Intel Xeon).", "RPBE single point on a slab in our DFT code, with a search for lower electronic states, 2 runs (64 to 77 atoms): 29 to 255 s each on 16 vCPUs (AMD EPYC, Intel Xeon).", "searches for saddles and their ends with a learned potential, and not DFT (77 atoms): 23 s on one shared H100.", "rev-vdW-DF2 force constants of an adsorbate by finite differences in our DFT code, 3 runs (77 atoms): 840 to 2,143 s each on 16 vCPUs (AMD EPYC, Intel Xeon)."]}